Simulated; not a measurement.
{"formula": "Zn2(O2)(SeO4)2", "space_group": "P2_1/c", "property": "relaxed structure and formation energy", "method": {"name": "r²SCAN", "program": "dft", "known_error": "On oxides and halides in our tests, it missed measured formation enthalpies by 0.07 eV per atom and volumes by 1% on average. Its competing phases and elements may have used any of our builds. Put on one zero, their energies agreed within 0.13 meV per atom in nine of ten, but about one magnetic run in fifty ended in another state."}, "notes": ["The hull is built from a list of measured and predicted phases of these elements, in the same method. Most of those were relaxed by a learned potential and then loosely by DFT, which in a few left the potential's cell as it was.", "The formula unit of a net moment is ZnSeO₅.", "A label such as O1 counts that element's sites, in the structure's order.", "The formation energy is relative to hcp Zn, trigonal Se and O₂ molecules.", "Where the moments lie on non-metals, the gap in r²SCAN can be far narrower than a hybrid functional's.", "r²SCAN can choose the wrong magnetic order, or give one to a crystal that really has none."], "caution": "Some of these results are doubtful; see the notes after them.", "structure": {"cell": {"a": 5.469, "b": 8.706, "c": 10.029, "beta": 121.5}, "sites": [["Zn", "4e", 0.1134, 0.2368, 0.0828], ["Se", "4e", 0.2455, 0.5993, 0.2621], ["O", "4e", 0.0111, 0.5931, 0.3177], ["O", "4e", 0.1716, 0.7407, 0.1372], ["O", "4e", 0.2397, 0.0651, 0.6828], ["O", "4e", 0.4317, 0.1311, 0.0861], ["O", "4e", 0.4766, 0.5676, -0.0004]], "relaxed_in": "r²SCAN", "before_relaxation": {"source": "a calculated one from the Alexandria database", "space_group": "P2_1/c", "cell": {"a": 5.591, "b": 8.957, "c": 10.262, "beta": 121.37}, "sites": [["Zn", "4e", 0.1133, 0.2442, 0.0915], ["Se", "4e", 0.2488, 0.6055, 0.2581], ["O", "4e", 0.0166, 0.6001, 0.3147], ["O", "4e", 0.1692, 0.7398, 0.1276], ["O", "4e", 0.2554, 0.0613, 0.6895], ["O", "4e", 0.4319, 0.1434, 0.0927], ["O", "4e", 0.4785, 0.5672, 0.0018]]}}, "values": {"formation_energy_eV_per_atom": -0.845, "energy_above_hull_meV_per_atom": 46, "cohesive_energy_eV_per_atom": 3.45, "band_gap_eV": 3.08, "gap_is_direct": false, "least_direct_gap_eV": 3.4, "density_g_per_cm3": 3.66, "volume_Å3_per_atom": 14.54, "magnetic_order": "ferromagnetic", "kind_of_order_is_decided_in_this_method": false, "net_moment_μB_per_formula_unit": 1.0, "dimensions_of_bonding": 3, "is_polar": false, "nearest_neighbours_Å": {"O–O": 1.2, "Se–O": 1.63, "Zn–O": 1.93}, "neighbours": {"Zn": "4 O (3 at 1.93 and 1 at 1.95 Å) [ZnO₄ tetrahedron, angles 104 to 116°]", "Se": "4 O (1 at 1.63, 2 at 1.64 and 1 at 1.65 Å) [SeO₄ tetrahedron]", "O1, O2, O3 and O4": "1 Se at 1.63 to 1.65 Å and 1 Zn at 1.93 to 1.95 Å (Se–O–Zn 128 to 161°)", "O5": "1 O at 1.20 Å"}, "lowest_mixture_of_other_formulas": [{"formula": "ZnSeO4", "space_group": "Pnma", "share_of_atoms": 0.857, "formation_energy_eV_per_atom": -1.035, "structure_is_from": "the Materials Project"}, {"formula": "O2", "space_group": "C2/m", "share_of_atoms": 0.143, "formation_energy_eV_per_atom": -0.028, "structure_is_from": "the Materials Project"}], "energy_above_that_mixture_meV_per_atom": 46}, "notes_on_the_results": {"notes": ["DFT reaches this structure both by itself and after a learned potential has taken the relaxation's first steps. No distortion of lower symmetry was looked for, except any that an order of spins or orbitals brings, so the crystal may be unstable against one.", "The lowest orders that were compared lie within 1 meV per magnetic atom of each other, so in this method the crystal would order only below about 10 K, if at all, unless other pairs of spins couple more strongly.", "Through its 4 O, Zn shares corners with 4 Se. Through its 4 O, Se shares corners with 4 Zn.", "Another structure of this formula, one from the Materials Project in space group C2/c, lies 352 meV per atom above the crystal.", "The magnetic order is undecided, since the lowest states are too close to rank with confidence.", "The band gap runs from the top of the valence bands at Γ in the majority spin to the bottom of the conduction bands at the zone-boundary point k = (0.5, 0, 0) in the other. The least direct gap within one spin lies at Γ. Here k is in the reciprocal axes of the conventional cell."]}, "run_times": {"relaxation_and_ground_state": ["The learned potential PET-MAD, first guess at the structure, which DFT may not use (28 atoms): 19 s on 4 vCPUs (AMD EPYC).", "r²SCAN single point, 7 runs (spin-polarised): from 8 s (28 atoms, 16 k-points, light settings) to 14 s (56 atoms, 8 k-points, light settings) on 16 vCPUs (AMD EPYC), summing to 85 s.", "r²SCAN single point, 4 runs (28 atoms, 16 k-points, light settings): from 13 s to 22 s (spin-polarised) on 4 vCPUs (AMD EPYC), summing to 73 s.", "r²SCAN relaxation, 4 runs (28 atoms, spin-polarised): from 19 s (16 k-points, 7 steps) to 29 s (90 k-points, 2 steps) on 16 vCPUs (AMD EPYC), summing to 97 s.", "r²SCAN single point with band energies, 2 runs (28 atoms, 90 k-points, spin-polarised): 19 s (bands at 47 k-points) and 22 s (bands at 11 k-points) on 16 vCPUs (AMD EPYC).", "Together these used 66 vCPU-minutes."]}}